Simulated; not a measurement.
{"formula": "KNaRuCl6", "space_group": "P-31c", "property": "electric field gradients and quadrupole couplings", "method": {"name": "r²SCAN+rVV10", "program": "dft", "known_error": "In our tests on 74 crystals, none a known magnet or with a U, 83 quadrupole couplings lay typically 10% from the measured ones, but small ones can be far off, and in four salts with nearly degenerate d orbitals Fe's Mössbauer splittings were mostly 1.6 to 3 times too large."}, "notes": ["The gradients are for atoms at rest. Vzz is the tensor's principal value of largest size. A coupling is the size of eQVzz/h, for the isotope's tabulated quadrupole moment Q (Stone, IAEA, INDC(NDS)-0833, 2021).", "The remaining notes are on the crystal's structure and ground state.", "Without a U, the gap in r²SCAN+rVV10 of a compound with moments on an open d shell can be several times too narrow.", "r²SCAN+rVV10 can choose the wrong magnetic order, or give one to a crystal that really has none."], "caution": "The crystal's structure or ground state is in some doubt; see the notes after the results.", "structure": {"cell": {"a": 6.773, "c": 12.439}, "sites": [["K", "2b", 0, 0, 0], ["Na", "2c", "1/3", "2/3", 0.25], ["Ru", "2d", "2/3", "1/3", 0.25], ["Cl", "12i", 0.0468, 0.3921, 0.6406]], "relaxed_in": "r²SCAN+rVV10", "starting_structure": "a calculated one from the Alexandria database"}, "values": {"sites": {"K": {"Vzz_1e21_V_per_m2": -0.43, "asymmetry": 0.55, "isotope": "39K", "quadrupole_coupling_size_MHz": 0.632, "highest_NQR_line_MHz": 0.332}, "Na": {"Vzz_1e21_V_per_m2": 0.42, "asymmetry": 0.13, "isotope": "23Na", "quadrupole_coupling_size_MHz": 1.05, "highest_NQR_line_MHz": 0.529}, "Ru": {"Vzz_1e21_V_per_m2": 21.5, "asymmetry": 0.05, "isotope": "101Ru", "quadrupole_coupling_size_MHz": 239, "highest_NQR_line_MHz": 71.6}, "Cl": {"Vzz_1e21_V_per_m2": 18.4, "asymmetry": 0.26, "Vzz_axis": "towards a neighbouring Ru", "isotope": "35Cl", "quadrupole_coupling_size_MHz": 36.3, "highest_NQR_line_MHz": 18.3}}}, "ground_state": {"method": "r²SCAN+rVV10", "program": "dft", "energy_above_hull_meV_per_atom": 58, "magnetic_order": "antiferromagnetic"}, "notes_on_the_results": {"notes": ["By Löwdin's projections, Cl's p orbital along the axis of Vzz holds 1.62 electrons, and the two across it 1.93 each on average. These counts move charge from anions to cations, so they compare only between sites with like neighbours, and to about 0.03 electron. In our tests such counts followed large changes of a gradient, but not always those of about 10%.", "The gradients are those of the magnetic state, whose order, uneven filling of the orbitals or slight distortion can give a site a gradient or an asymmetry that the structure's symmetry forbids. Where it makes a site's atoms differ, the largest is given. Vzz runs from +17.7 to +18.4 at Cl. An NQR line leaves out the hyperfine field of that order, which would split it.", "The remaining notes are on the crystal's structure and ground state.", "A distortion to a lower symmetry strains the crystal by up to 0.3% and shifts atoms by up to 0.03 Å, which is averaged out in the structure that is given.", "The ground state leaves out spin–orbit coupling, which is strong on Ru, and can change or remove the moments, and with them the order and any gap."]}, "run_times": {"this_property": ["r²SCAN+rVV10 single point with electric field gradients (36 atoms, 48 k-points, spin-polarised): 3.4 min on 16 vCPUs (Intel Xeon).", "r²SCAN+rVV10 single point (36 atoms, 48 k-points, spin-polarised): 3.4 min on 16 vCPUs (Intel Xeon).", "Together these used 1.8 vCPU-hours."]}}